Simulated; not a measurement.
{"formula": "Ge2Se3S", "space_group": "Cm", "property": "infrared spectrum", "method": {"name": "r²SCAN+rVV10, from the harmonic vibrations at Γ and the Born charges, with the response to a field in r²SCAN", "program": "dft", "known_error": "In our tests of r²SCAN on 200 measured infrared and Raman lines of 41 crystals, half of the frequencies were within 1.6% and nine in ten within 7%, soft ones worst, but no intensity was compared with a measurement."}, "notes": ["By symmetry, the optical modes are 9A′ + 6A″, seen in both Raman and infrared spectra.", "Only a few kinds of bond are examined in naming a mode's motion, so it may also stretch others.", "The lines are at their harmonic, transverse frequencies. Stability away from Γ wasn't calculated. Intensities are areas, averaged over directions and for a mole of the formula as it's written. A relative one has the largest as 100. Brackets give the direction of the field that is absorbed. Only the main shares of the kinetic energy are given.", "The remaining notes are on the crystal's structure and ground state.", "The gap in r²SCAN+rVV10 is typically 20 to 30% too narrow, by our tests."], "caution": "Some of these results are doubtful; see the notes after them.", "structure": {"cell": {"a": 10.997, "b": 6.062, "c": 6.196, "beta": 124.58}, "sites": [["Ge", "4b", 0, 0.2476, 0], ["Se", "2a", 0.1346, 0, 0.355], ["Se", "2a", 0.3659, 0, 0.081], ["Se", "2a", 0.6286, 0, 0.9065], ["S", "2a", 0.8751, 0, 0.6771]], "relaxed_in": "r²SCAN+rVV10", "starting_structure": "a calculated one from the Open Quantum Materials Database"}, "values": {"infrared_active_lines": 15, "strongest_line_cm-1": 244, "its_intensity_km_per_mol": 468, "total_intensity_km_per_mol": 1162, "highest_polar_longitudinal_frequency_cm-1": 415, "lines": [{"frequency_cm-1": 56, "symmetry": "A′ (⊥ b)", "relative_intensity": 0, "raman_active": true, "kinetic_energy": "Se 90%"}, {"frequency_cm-1": 85, "symmetry": "A″ (∥ b)", "relative_intensity": 0, "raman_active": true, "kinetic_energy": "Se 52%, Ge 47%"}, {"frequency_cm-1": 86, "symmetry": "A′ (⊥ b)", "relative_intensity": 0, "raman_active": true, "kinetic_energy": "Se 91%"}, {"frequency_cm-1": 94, "symmetry": "A″ (∥ b)", "relative_intensity": 0, "raman_active": true, "kinetic_energy": "Ge 58%, Se 31%"}, {"frequency_cm-1": 101, "symmetry": "A′ (⊥ b)", "relative_intensity": 1, "raman_active": true, "kinetic_energy": "Se 75%, Ge 17%"}, {"frequency_cm-1": 132, "symmetry": "A′ (⊥ b)", "relative_intensity": 3, "raman_active": true, "kinetic_energy": "S 74%, Se 21%"}, {"frequency_cm-1": 189, "symmetry": "A′ (⊥ b)", "relative_intensity": 0, "raman_active": true, "kinetic_energy": "Se 66%, Ge 29%"}, {"frequency_cm-1": 202, "symmetry": "A″ (∥ b)", "relative_intensity": 3, "raman_active": true, "kinetic_energy": "Se 78%, Ge 17%", "motion": "stretches Ge–Se"}, {"frequency_cm-1": 234, "symmetry": "A″ (∥ b)", "relative_intensity": 10, "raman_active": true, "kinetic_energy": "Ge 54%, Se 46%", "motion": "stretches Ge–Se"}, {"frequency_cm-1": 244, "symmetry": "A″ (∥ b)", "relative_intensity": 100, "raman_active": true, "kinetic_energy": "Ge 64%, Se 36%", "motion": "stretches Ge–Se"}, {"frequency_cm-1": 248, "symmetry": "A′ (⊥ b)", "relative_intensity": 0, "raman_active": true, "kinetic_energy": "Se 69%, Ge 20%", "motion": "stretches Ge–Se"}, {"frequency_cm-1": 305, "symmetry": "A′ (⊥ b)", "relative_intensity": 23, "raman_active": true, "kinetic_energy": "Ge 56%, Se 43%", "motion": "stretches Ge–Se"}, {"frequency_cm-1": 324, "symmetry": "A″ (∥ b)", "relative_intensity": 85, "raman_active": true, "kinetic_energy": "S 74%, Ge 26%", "motion": "stretches Ge–S"}, {"frequency_cm-1": 328, "symmetry": "A′ (⊥ b)", "relative_intensity": 8, "raman_active": true, "kinetic_energy": "Ge 68%, Se 30%", "motion": "stretches Ge–Se"}, {"frequency_cm-1": 409, "symmetry": "A′ (⊥ b)", "relative_intensity": 15, "raman_active": true, "kinetic_energy": "S 69%, Ge 30%", "motion": "stretches Ge–S"}]}, "ground_state": {"method": "r²SCAN+rVV10", "program": "dft", "energy_above_hull_meV_per_atom": 43, "magnetic_order": "none"}, "notes_on_the_results": {"notes": ["The second strongest line, at 324 cm⁻¹, is 85% as strong as the strongest, so a small error could make them change places.", "The Born charges, as means over directions and each element's atoms, are 2.55 for Ge, −1.19 for Se and −1.52 for S. A line's dipole needn't follow from the mean Born charges, since their principal values run from 1.47 to 4.50 for Ge, from −2.19 to −0.38 for Se and from −2.64 to −0.68 for S.", "In this method a strain lowers the structure's energy, so it is mechanically unstable, and these values are for it undistorted."]}, "run_times": {"this_property": ["r²SCAN+rVV10 finite-difference Γ-point phonons with their ground state (6 atoms, 5×5×5 k-mesh): 69 s on 16 vCPUs (AMD EPYC).", "r²SCAN DFPT permittivity and Born charges with their ground state (6 atoms, 5×5×5 k-mesh, further k-points of its own for the field's response): 20 s on 16 vCPUs (AMD EPYC).", "Together these used 24 vCPU-minutes."]}}